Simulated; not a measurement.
{"formula": "RuIn3", "space_group": "P4_2/mnm", "property": "sound speeds, the Debye temperature, and rough estimates of the thermal conductivity", "method": {"name": "Christoffel's equation for sound, starting from the crystal as relaxed in r²SCAN", "program": "VASP 6.6.1", "run_in": "r²SCAN", "by_quantity": ["Debye temperature, longitudinal speed of sound, transverse speed of sound: r²SCAN, from the elastic constants"], "in_general": "The elastic constants, from strained cells in the ground state's own method, give the speeds and the Debye temperature. Cahill's model gives the conductivity of a glass, and Slack's formula a rough one for the crystal, with no scattering calculated and the anharmonicity guessed from Poisson's ratio. In our test on 51 measured crystals, with r²SCAN's elastic constants, Slack's was typically off by a factor of 2.6, either way. The ground state's own program gives the stresses. Our own scripts fit the elastic constants to them, and apply the published formulas."}, "values": {"longitudinal_sound_speed_of_a_polycrystal_in_km/s": 4.5, "shear_sound_speed_of_a_polycrystal_in_km/s": 2.55, "Debye_mean_of_the_sound_speeds_in_km/s": 2.82, "highest_sound_speed_in_any_direction_in_km/s": 4.73, "lowest_sound_speed_in_any_direction_in_km/s": 2.1, "acoustic_impedance_of_a_polycrystal_in_MRayl": 37.0, "Debye_temperature_from_the_elastic_constants_in_K": 297, "least_lattice_thermal_conductivity_at_300_K_by_Cahill's_model_in_W/(m_K)": 0.63, "lattice_thermal_conductivity_at_300_K_by_Slack's_formula_in_W/(m_K)": 5.6}, "structure": {"cell": {"a": 7.021, "c": 7.301}, "sites": [["Ru", "4f", 0.1559, 0.1559, 0], ["In", "4c", 0, 0.5, 0], ["In", "8j", 0.3445, 0.3445, 0.2636]], "relaxed_in": "r²SCAN", "starting_structure": "a calculated one from the Materials Project"}, "notes_on_the_results": {"notes": ["Sound, from the elastic constants by VASP's r²SCAN: in a polycrystal 4.50 km/s lengthwise and 2.55 in shear, from a bulk modulus of 95.2 GPa, a shear modulus of 53.5 GPa and a density of 8.22 g/cm³. Its acoustic impedance is 37.0 MRayl.", "The three waves' speeds in km/s are 4.50, 2.82 and 2.77 along a; 3.85, 2.82 and 2.82 along c. Over all directions they range from 2.10 to 4.73.", "Debye temperature: 297 K, from a mean speed of 2.82 km/s, which is over the single crystal's directions and weights the slowest waves most.", "Cahill's model gives 0.63 W/(m K) at 300 K for the conductivity that its lattice would have as a glass, which is roughly the least that it could have.", "Slack's formula gives 5.6 W/(m K) at 300 K, for 16 atoms in the primitive cell and a Grüneisen parameter of 1.57, which is only guessed from Poisson's ratio, 0.26. No scattering of phonons was calculated."]}, "run_times": {"this_calculation": ["The learned potential PET-OMat, finite-difference Hessian to precondition DFT's relaxation, 4 runs (16 atoms): 8 s each on 4 vCPUs (AMD EPYC), summing to 32 s.", "VASP, r²SCAN relaxation in a fixed cell for the elastic constants, 4 runs (16 atoms, 8×8×8 k-mesh): from 60 min (3 steps) to 91 min (4 steps) on 32 vCPUs, summing to 4.8 h.", "Together these used 155 vCPU-hours."]}}